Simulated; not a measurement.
{"formula": "TaNbMo6", "space_group": "P4/mmm", "property": "orbital make-up of the electronic states", "method": {"name": "r²SCAN, with Löwdin's projections of the states", "program": "our DFT code", "known_error": "In our tests on 61 crystals, our DFT code and VASP agreed within 0.05 eV on a centre and 1 point on a share nine times in ten, but another choice of orbitals often changes a share by 10 to 60% of itself, and typically moves a centre by 0.1 eV, or by 0.3 for an early metal's d and 0.7 for a metal's p."}, "notes": ["Our DFT code projects the states on free atoms' orbitals, made orthogonal by Löwdin's method, and our own script averages over energy, so counts and shares are approximate.", "A shell's centre is the mean energy of the middle 80% of its filled states, over all its element's atoms, and its marks are the means around their 10% and 90% points. Its count includes its share of the bonds, so a formally empty shell has one too.", "Energies are from the Fermi level, and states are counted down to −17 eV. A shell may have gaps between its marks, so its centre is a mean and needn't be a level. Weight in a distant band can pull a mark far out, and the centre too.", "Densities of states are of both spins, and are converged to about 5%, except beside narrow peaks and in dips. Those at the Fermi level are averaged over about 0.1 eV, so beside a steep edge they take in its tail.", "The rest of the states lies in shells that aren't named, such as most elements' outer s, or in no orbital, as between the atoms. Most metals' empty p shells aren't projected on, so their neighbours' counts and shares take in part of that weight.", "These states are calculated without spin–orbit coupling, which would split Ta 5d."], "structure": {"cell": {"a": 4.5, "c": 6.363}, "sites": [["Ta", "1a", 0, 0, 0], ["Nb", "1d", 0.5, 0.5, 0.5], ["Mo", "1b", 0, 0, 0.5], ["Mo", "1c", 0.5, 0.5, 0], ["Mo", "4i", 0, 0.5, 0.2505]], "relaxed_in": "r²SCAN", "starting_structure": "a calculated one from the Open Quantum Materials Database"}, "values": {"filled_shells": {"Ta 5d": {"electrons_per_atom": 3.9, "centre_eV": -2.45, "lower_mark_eV": -4.3, "upper_mark_eV": -0.8}, "Nb 4d": {"electrons_per_atom": 4.2, "centre_eV": -2.43, "lower_mark_eV": -4.3, "upper_mark_eV": -0.8}, "Mo 4d": {"electrons_per_atom": 5.2, "centre_eV": -2.52, "lower_mark_eV": -4.3, "upper_mark_eV": -0.9}}, "states_at_the_fermi_level_per_eV_per_atom": 0.53, "mean_states_per_eV_per_atom_in_ranges_from_the_fermi_level": {"−1.5 to 0 eV": 1.02, "−0.3 to 0 eV": 0.5, "0 to 0.3 eV": 0.44, "0 to 1.5 eV": 0.65}, "shares_at_the_fermi_level_percent": {"Mo 4d": 71, "Nb 4d": 6, "Ta 5d": 6, "the rest": 17}, "states_at_the_fermi_level_per_eV_per_atom_of_its_element": {"Ta 5d": 0.26, "Nb 4d": 0.27, "Mo 4d": 0.5}}, "ground_state": {"method": "r²SCAN", "program": "our DFT code", "energy_above_hull_meV_per_atom": 9, "magnetic_order": "none"}, "notes_on_the_results": {"notes": ["Within 1.5 eV of the Fermi level the density of states, per eV and atom and averaged over about 0.1 eV, is highest (1.75) at −1.30 eV. It stays above half of that from −2.98 to −0.73 eV, which reaches beyond those 1.5 eV. Within 1.5 eV of the Fermi level it is lowest (0.41) at +0.20 eV."]}, "run_times": {"this_property": ["Our DFT code, r²SCAN single point with density of states (8 atoms, 384 k-points, 2,475-point k-mesh for the density of states): 16 s on 16 vCPUs (AMD EPYC)."]}}